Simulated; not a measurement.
{"formula": "AgCu3Ni4O12", "space_group": "Im-3", "property": "magnetocrystalline anisotropy and orbital moments", "method": {"name": "r²SCAN with spin–orbit coupling, by second variation with a local stand-in for r²SCAN's exchange–correlation kernel in the spins' response", "program": "dft", "known_error": "On 20 ferromagnetic metals in our tests, given their measured structures and orders, it had the measured easy direction for 15 and the anisotropy constant within a factor of two for 10, but another order can reverse its sign."}, "notes": ["The finest k-mesh has 216 points, with 109 empty bands and a smearing of 0.1 eV.", "The remaining notes are on the crystal's structure and ground state.", "r²SCAN+U can choose the wrong magnetic order, or give one to a crystal that really has none."], "caution": "The crystal's structure or ground state is in some doubt; see the notes after the results.", "structure": {"cell": {"a": 7.187}, "sites": [["Ag", "2a", 0, 0, 0], ["Cu", "6b", 0, 0.5, 0.5], ["Ni", "8c", 0.25, 0.25, 0.25], ["O", "24g", 0, 0.1752, 0.313]], "relaxed_in": "r²SCAN+U (U = 3 eV on Cu and 2.4 eV on Ni)", "starting_structure": "a calculated one from the Open Quantum Materials Database"}, "values": {"anisotropy_constant_MJ_per_m3": null}, "ground_state": {"method": "r²SCAN+U", "program": "dft", "energy_above_hull_meV_per_atom": 134, "magnetic_order": "ferrimagnetic"}, "notes_on_the_results": {"notes": ["None of the figures below is given as a value, since it is an oxide or a halide that comes out as a metal, which is often false and then spoils the anisotropy.", "Spin–orbit coupling is added to the collinear state by second variation. In r²SCAN the spin moments within atomic spheres are Ag −0.21, Ni 0.79, O −0.08 μB. This calculation leaves out the U, so its moments and gap differ from the ground state's. The net spin moment gives μ₀M = 0.13 T.", "Orbital moments within atomic spheres, in second variation, with the spins along a, and positive where parallel to the atom's spin: Ag 0.126; Ni 0.031 μB.", "The remaining notes are on the crystal's structure and ground state.", "The crystal comes out as a metal with its U, which suits insulators: a U favours moments, and an order of charges or orbitals that would open a gap can be missed."]}, "run_times": {"this_property": ["r²SCAN single point with force-theorem magnetic anisotropy, 2 runs (20 atoms, 6×6×6 k-mesh, spin-polarised): 33 to 50 s each on 16 vCPUs (Intel Xeon)."]}}